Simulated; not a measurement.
{"formula": "EuFeP2O7", "space_group": "P-1", "property": "effective masses", "method": {"name": "r²SCAN+U without spin–orbit coupling or phonons, as the bare bands' conductivity masses, averaged over each edge's carriers at 300 K", "program": "The DFT code and BoltzTraP2 26.3.1"}, "notes": ["A carrier's mass is the harmonic mean over directions.", "The distance to the next band is the least at one k-point, among the states within 0.1 eV of the edge.", "A density-of-states mass is that of one band with both spins which would hold as many carriers.", "Spin–orbit coupling on its heavy atoms can change the masses markedly.", "The moments are held in their order, which a real crystal may have lost at 300 K. Another order, even of nearly the same energy, can halve or double a heavy mass.", "Values are capped at 50 mₑ. A heavier mass is only rough, and the interpolation's noise can make it far too light.", "These masses can depend strongly on the U, and with the same U two codes differed by a quarter in one of our tests. Real carriers in such a crystal may hop as small polarons, which are left out.", "Coordinates of k are in the reciprocal axes of the conventional cell.", "The remaining notes are on the crystal's structure and ground state.", "r²SCAN can make the volume of a compound of divalent Eu 5% too small.", "r²SCAN puts europium's filled 4f states too high, so the real gap may be much wider than r²SCAN's.", "r²SCAN+U can choose the wrong magnetic order, or give one to a crystal that really has none."], "caution": "Some of these results are doubtful; see the notes after them.", "structure": {"cell": {"a": 6.735, "b": 6.719, "c": 6.541, "alpha": 66.01, "beta": 89.4, "gamma": 83.34}, "sites": [["Eu", "2i", 0.1364, 0.2341, 0.2825], ["Fe", "2i", 0.3438, 0.4036, 0.72], ["P", "2i", 0.1337, 0.7286, 0.244], ["P", "2i", 0.3631, 0.8613, 0.8365], ["O", "2i", 0.0275, 0.3744, 0.8297], ["O", "2i", 0.0536, 0.8635, 0.3677], ["O", "2i", 0.2258, 0.8983, 0.0274], ["O", "2i", 0.2609, 0.7076, 0.7679], ["O", "2i", 0.3052, 0.5462, 0.3726], ["O", "2i", 0.3725, 0.0908, 0.6597], ["O", "2i", 0.4331, 0.2478, 0.0457]], "relaxed_in": "r²SCAN+U (U = 2.5 eV on Fe)", "starting_structure": "a guess, made by putting other elements into another crystal's structure, and relaxing or resizing it with learned potentials"}, "values": {"electron_mass_mₑ": 17, "electron_masses_by_direction_mₑ": {"at 12° from a": 7.8, "at 18° from the normal to the ab plane": 30, "at 13° from b": "over 50"}, "electron_density_of_states_mass_mₑ": 7.7, "effective_density_of_conduction_states_at_300_K_per_cm3": 5.4e+20, "conduction_bottom_at": "Γ", "distance_to_the_next_conduction_band_of_its_spin_eV": 0.11, "distance_to_the_conduction_bottom_of_the_other_spin_eV": 0.52, "hole_mass_mₑ": "over 50", "hole_masses_by_direction_mₑ": {"at 3° from [01−1]": "over 50", "at 14° from [011]": "over 50", "at 12° from a": "over 50"}, "hole_density_of_states_mass_mₑ": 47, "effective_density_of_valence_states_at_300_K_per_cm3": 8e+21, "valence_top_at": "zone-boundary point k = (0.5, 0, 0)", "distance_to_the_next_valence_band_of_its_spin_eV": 0.0, "distance_to_the_valence_top_of_the_other_spin_eV": "over 3"}, "ground_state": {"method": "r²SCAN+U", "program": "dft", "energy_above_hull_meV_per_atom": 15, "magnetic_order": "ferrimagnetic", "kind_of_order_is_decided_in_this_method": false}, "notes_on_the_results": {"notes": ["Electrons, whose edge lies at Γ: 7.75 mₑ at 12° from a, 30.2 at 18° from the normal to the ab plane and 81 at 13° from b, with a harmonic mean of 17.2. Their density-of-states mass, that of one band with both spins which would hold as many carriers as all their valleys do, is 7.71 mₑ. At the edge's own wavevector, the next band of its spin lies 0.26 eV higher. Among the states within 0.1 eV of the edge, that vertical distance falls to about 0.11 eV. The other spin's edge lies about 0.52 eV higher.", "The valence band comes within 0.02 eV of its top at Γ too.", "Holes, whose edge lies at the zone-boundary point k = (0.5, 0, 0): 370 mₑ at 3° from [01−1], 770 at 14° from [011] and 1700 at 12° from a, with a harmonic mean of 660. Their band comes within 0.02 eV of that edge at Γ, where the gap counts as direct. Their density-of-states mass, that of one band with both spins which would hold as many carriers as all their valleys do, is 46.6 mₑ. At the edge's own wavevector, the next band of its spin lies 0.01 eV lower. Among the states within 0.1 eV of the edge, that vertical distance falls to zero. The other spin's edge lies about 4.16 eV lower.", "The gap of these bands, 0.37 eV, is well under HSE06's, 2.26, so their edges may be other states than the real ones, or have other shapes.", "The real crystal may be a metal, without these band edges.", "r²SCAN+U puts europium's filled 4f states too high, so the holes here may be theirs where a real crystal's aren't.", "The remaining notes are on the crystal's structure and ground state.", "The lowest calculated mixture of competing phases rests on the fitted energy of Fe, with which that metal's compounds are usually off by 0.1 eV for each of its atoms, and seldom by over 0.3. Alloys and other metal-rich compounds of Fe are left out in r²SCAN+U, and one of them might lower the mixture.", "Going by its formulas, the lowest mixture of competing phases holds more trivalent Eu than the crystal does. r²SCAN binds that ion too weakly, and so puts the crystal too low against that mixture.", "The magnetic order is undecided, since the lowest states are too close to rank with confidence."], "on_the_method": {"known_error": "We have no test on magnets or on bands as narrow as its electrons' and holes', whose masses depend strongly on the functional and the U, and whose real carriers often hop as small polarons."}}, "run_times": {"this_property": ["r²SCAN+U single point with band energies, 5 runs (22 atoms, 168 k-points, spin-polarised): from 29 s (bands at 110 k-points) to 2.2 min (bands at 320 k-points) on 16 vCPUs, summing to 6.3 min.", "BoltzTraP2, band interpolation and Boltzmann transport (22 atoms, 19 bands, 324 irreducible k-points): 14 s on 4 vCPUs (AMD EPYC).", "Together these used 1.7 vCPU-hours."]}}